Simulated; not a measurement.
{"formula": "TiNi", "space_group": "Pm-3m", "property": "the elastic constants, and the bulk, shear and Young's moduli", "method": {"name": "small strains, starting from the crystal as relaxed in PBE+D3", "program": "our DFT code", "run_in": "PBE+D3", "as_run": ["Our DFT code strained the relaxed crystal, in PBE+D3."], "in_general": "The cell is strained slightly along each independent direction, its atoms are relaxed, and the elastic constants are read from the stresses, in the ground state's own method and magnetic order. The moduli are Hill's means for a dense polycrystal at 0 K. They say how a perfect crystal gives at first, and nothing of when it yields or breaks. Our DFT code, VASP or ABINIT gives the forces and stresses, and our own scripts fit the constants to them. Outside our DFT code they also relax the atoms, and they correct VASP's stress for its cutoff."}, "notes": ["Our DFT code strained the relaxed crystal, in PBE+D3."], "caution": "Some of these results are doubtful; see the notes after them.", "values": {"bulk_modulus_in_GPa": 174, "shear_modulus_in_GPa": 31, "Young's_modulus_in_GPa": 88}, "structure": {"cell": {"a": 2.97}, "sites": [["Ti", "1a", 0, 0, 0], ["Ni", "1b", 0.5, 0.5, 0.5]], "relaxed_in": "PBE+D3", "starting_structure": "a calculated one from the Materials Project"}, "notes_on_the_results": {"notes": ["Elastic constants in GPa (atoms relaxed under strains of about 2%): C₁₁ = 191, C₁₂ = 166, C₄₄ = 55.6.", "A polycrystal, by Hill's mean: bulk modulus 174 GPa, shear modulus 31.0 GPa, Young's modulus 87.9 GPa, Poisson's ratio 0.42. The crystal is so anisotropic that the mean is only a rough guide, since Reuss's and Voigt's bounds put the shear modulus between 23.6 and 38.4 GPa."]}, "run_times": {"this_calculation": ["Our DFT code, PBE+D3 relaxation in a fixed cell for the elastic constants, 2 runs (2 atoms, 27×27×27 k-mesh, 1 step): 5 to 6 s each on 16 vCPUs."]}}